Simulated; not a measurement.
{"formula": "TcCl2F2", "space_group": "Immm", "property": "effective masses", "method": {"name": "r²SCAN+rVV10 without spin–orbit coupling or phonons, as the bare bands' conductivity masses, averaged over each edge's carriers at 300 K", "program": "The DFT code and BoltzTraP2 26.3.1"}, "notes": ["A carrier's mass is the harmonic mean over directions.", "The distance to the next band is the least at one k-point, among the states within 0.1 eV of the edge.", "The moments are held in their order, which a real crystal may have lost at 300 K. Another order, even of nearly the same energy, can halve or double a heavy mass.", "Values are capped at 50 mₑ. A heavier mass is only rough, and the interpolation's noise can make it far too light.", "The remaining notes are on the crystal's structure and ground state.", "Without a U, the gap in r²SCAN+rVV10 of a compound with moments on an open d shell can be several times too narrow.", "r²SCAN+rVV10 can choose the wrong magnetic order, or give one to a crystal that really has none."], "caution": "Some of these results are doubtful; see the notes after them.", "values": {"electron_mass_mₑ": 9.0, "electron_masses_by_direction_mₑ": {"along a": 3.9, "along b": 17, "along c": "over 50"}, "electron_density_of_states_mass_mₑ": 11, "effective_density_of_conduction_states_at_300_K_per_cm3": 9.2e+20, "distance_to_the_next_conduction_band_of_its_spin_eV": 0.0, "hole_mass_mₑ": 2.6, "hole_masses_by_direction_mₑ": {"along c": 2.1, "along b": 2.8, "along a": 3.1}, "hole_density_of_states_mass_mₑ": 2.4, "effective_density_of_valence_states_at_300_K_per_cm3": 9.2e+19, "distance_to_the_next_valence_band_of_its_spin_eV": 0.02}, "structure": {"cell": {"a": 6.461, "b": 7.347, "c": 7.294}, "sites": [["Tc", "4e", 0.2199, 0, 0], ["Cl", "4g", 0, 0.2526, 0], ["Cl", "4h", 0, 0.2852, 0.5], ["F", "8m", 0.2252, 0, 0.2601]], "relaxed_in": "r²SCAN+rVV10", "starting_structure": "a calculated one from the Alexandria database"}, "ground_state": {"method": "r²SCAN+rVV10", "program": "dft", "energy_above_hull_meV_per_atom": 63, "magnetic_order": "antiferromagnetic"}, "notes_on_the_results": {"notes": ["Electrons: 3.86 mₑ along a, 16.6 along b and 63 along c, with a harmonic mean of 8.95. Their density-of-states mass, with all bands and valleys, is 11.0 mₑ. At the edge's own wavevector, the next band of its spin lies 0.04 eV higher. Among the states within 0.1 eV of the edge, that vertical distance falls to zero.", "The gap of these bands, 1.16 eV, is well under HSE06's, 2.47, so their edges may be other states than the real ones, or have other shapes.", "The magnetic cell is twice as large as the crystal's primitive cell. That folds the bands, so the next band can be the same one, brought from another wavevector."], "on_the_method": {"known_error": "We have no test on magnets or on bands as narrow as its electrons', whose masses depend strongly on the functional, and whose real carriers often hop as small polarons."}}, "run_times": {"this_property": ["r²SCAN+rVV10 single point with band energies, 5 runs (20 atoms, 256 k-points, spin-polarised): from 35 s to 89 s (both of those: bands at 320 k-points) on 16 vCPUs, summing to 4.8 min.", "BoltzTraP2, band interpolation and Boltzmann transport (20 atoms, 16 bands, 263 irreducible k-points): 6 s on 4 vCPUs (AMD EPYC).", "Together these used 77 vCPU-minutes."]}}